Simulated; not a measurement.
{"formula": "Ag2FeF6", "space_group": "C2/m", "property": "relaxed structure and formation energy", "method": {"name": "r²SCAN+U (U = 2.5 eV on Fe)", "program": "dft", "known_error": "On oxides and halides with a U in our tests, it missed measured formation enthalpies by 0.03 eV per atom and volumes by 1% on average. Its competing phases and elements may have used one too. Put on one zero, their energies agreed within 0.13 meV per atom in nine of ten, but about one magnetic run in fifty ended in another state."}, "notes": ["A learned potential took the relaxation's first steps, and DFT finished it. No distortion of lower symmetry was looked for, except any that an order of spins or orbitals brings, so the crystal may be unstable against one.", "The hull is built from a list of measured and predicted phases of these elements, in the same method. Most of those were relaxed by a learned potential and then loosely by DFT, which in a few left the potential's cell as it was.", "The energies of the metals with a U, and of O₂, F₂ and Cl₂, each have a shift that is fitted to measured formation enthalpies.", "In our tests on fluorides of Cr and Co, the method favoured the metal's higher valence by about 0.2 eV per metal atom, which bears on the energy above the hull.", "The states at the Fermi level are averaged over about 0.1 eV.", "A label such as F1 counts that element's sites, in the structure's order.", "The formation energy is relative to fcc Ag, Fe's fitted energy and F₂'s fitted energy.", "r²SCAN+U can choose the wrong magnetic order, or give one to a crystal that really has none."], "caution": "Some of these results are doubtful; see the notes after them.", "values": {"formation_energy_eV_per_atom": -1.853, "energy_above_hull_meV_per_atom": 39, "band_gap_eV": 0.0, "states_at_fermi_level_per_eV_per_atom": 0.44, "unenhanced_sommerfeld_coefficient_mJ_per_K2_per_mol_of_atoms": 1.04, "density_g_per_cm3": 5.22, "volume_Å3_per_atom": 13.64, "magnetic_order": "ferrimagnetic", "kind_of_order_is_decided_in_this_method": true, "net_moment_μB_per_formula_unit": 4.0, "dimensions_of_bonding": 3, "is_polar": false, "nearest_neighbours_Å": {"Fe–F": 1.9, "Ag–F": 2.18}, "neighbours": {"Ag": "6 F (2 at 2.18, 2 at 2.39 and 2 at 2.43 Å) and 1 Ag at 2.96 Å [AgF₆ octahedron, uneven bonds, angles 80 to 104°]", "Fe": "6 F (2 at 1.90 and 4 at 1.95 Å) [FeF₆ octahedron]", "F1": "1 Fe at 1.90 Å and 2 Ag at 2.39 Å", "F2": "1 Fe at 1.95 Å and 2 Ag at 2.18 and 2.43 Å"}, "shortest_distances_of_other_pairs_Å": {"Ag–Fe": 3.79}, "lowest_mixture_of_other_formulas": [{"formula": "Ag2FeF5", "space_group": "Immm", "share_of_atoms": 0.444, "formation_energy_eV_per_atom": -1.932, "structure_is_by_analogy": true}, {"formula": "AgF2", "space_group": "Pbca", "share_of_atoms": 0.333, "formation_energy_eV_per_atom": -1.342, "structure_is_from": "the Materials Project"}, {"formula": "FeF3", "space_group": "R-3c", "share_of_atoms": 0.222, "formation_energy_eV_per_atom": -2.638, "structure_is_from": "the Materials Project"}], "energy_above_that_mixture_meV_per_atom": 39}, "structure": {"cell": {"a": 5.479, "b": 9.457, "c": 4.752, "beta": 94.23}, "sites": [["Ag", "4g", 0, 0.3438, 0], ["Fe", "2c", 0, 0, 0.5], ["F", "4i", 0.2789, 0, 0.2832], ["F", "8j", 0.1554, 0.1467, 0.7389]], "relaxed_in": "r²SCAN+U (U = 2.5 eV on Fe)", "before_relaxation": {"source": "a calculated one, made by putting other elements into a structure from the Materials Project or the Crystallography Open Database and relaxing it with the learned potential PET-OMat", "space_group": "C2/m", "cell": {"a": 5.495, "b": 9.632, "c": 4.876, "beta": 94.98}, "sites": [["Ag", "4g", 0, 0.3468, 0], ["Fe", "2c", 0, 0, 0.5], ["F", "4i", 0.2789, 0, 0.2886], ["F", "8j", 0.1561, 0.1472, 0.7389]]}}, "notes_on_the_results": {"notes": ["In a separate calculation of its elastic constants at 0 K, a strain lowered the structure's energy, so it came out mechanically unstable. These values are for it undistorted.", "Another structure of this formula, one from OQMD in space group P4_2/mnm, lies 15 meV per atom below the crystal. That structure has a formation energy of −1.868 eV per atom and 14.1 Å³ per atom, and is listed with 18 atoms in its primitive cell. On its own mesh of k-points, that structure's gap is zero in r²SCAN+U (a full calculation may find another magnetic order, and a gap that differs by about 1 eV).", "Occupations of the d shells' natural orbitals, out of 1 for each spin, with U = 2.5 eV on Fe: Fe, majority 0.99 × 3, 0.98, 0.97 and minority 0.22, 0.20, 0.09 × 2, 0.08.", "The electrons with a U may settle in several states, and this is the lowest that a search found in this cell.", "The crystal comes out as a metal with its U, which suits insulators: a U favours moments, and an order of charges or orbitals that would open a gap can be missed."]}, "run_times": {"relaxation_and_ground_state": ["r²SCAN+U single point, 12 runs (9 atoms): from 6 s (48 k-points, spin-polarised, light settings) to 70 s (756 k-points, spin-polarised) on 4 vCPUs, summing to 3.6 min.", "r²SCAN+U single point, 14 runs (spin-polarised): from 7 s (9 atoms, 288 k-points, light settings) to 27 s (18 atoms, 144 k-points, light settings) on 16 vCPUs, summing to 3.2 min.", "r²SCAN+U search for the lowest filling of the orbitals, 2 runs (9 atoms, 3×3×3 k-mesh, spin-polarised, light settings): 6 to 10 s each on 4 vCPUs.", "r²SCAN+U relaxation (9 atoms, 320 k-points, spin-polarised, 7 steps): 5 s on one H100 GPU.", "r²SCAN+U relaxation, 2 runs (spin-polarised): 22 s (9 atoms, 336 k-points, 8 steps) and 36 s (18 atoms, 144 k-points, 9 steps) on 16 vCPUs (AMD EPYC).", "r²SCAN+U single point with band energies, 2 runs (9 atoms, 756 k-points, spin-polarised): 16 s (bands at 27 k-points) and 19 s (bands at 511 k-points) on 16 vCPUs (AMD EPYC).", "Together these used 91 vCPU-minutes and 5 s of an H100."]}}